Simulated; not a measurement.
{"compound": "Zr(C5H5)2(CH6B)2", "formula": "C12H22B2Zr", "g_per_mol": 279.2, "ligands_with_charges_guessed_from_their_bond_lengths": {"C5H5": "c1cc[cH-]c1, bound by 5 C", "CH6B": "[BH3-]C, bound by 1 B and 2 H"}, "crystal": "The start is a measured structure (at 150 K, Fu-Chen Liu et al., 2003, doi:10.1021/ic020597e; COD 4313243). As it's used here, it's in Pna2_1 and is made of molecules, with 4 C12H22B2Zr in a primitive cell.", "method": "Plane-wave PAW DFT in VASP 6.6.1, at 520 eV, without spin–orbit coupling. rev-vdW-DF2 relaxed the crystal, with its cell and in its starting symmetry unless a mode at Γ proved clearly unstable, and the free molecule. r²SCAN-D4, r²SCAN+rVV10 and, in all but the dearest crystals, PBE0-D4 are single points on those structures. The compound is taken to stay this crystal and to evaporate whole: melting, other crystal forms, the loss of a ligand and decomposition weren't calculated, so a value doesn't show that it can be sublimed. Each molecule is in a cube that keeps it over 9 Å from its images, with a dipole correction. The crystal's k-mesh is 2×2×1 for its energies, in a primitive cell of 9.2×9.3×15.1 Å, and repeats over at least 10.5 Å for its relaxation. PBE0's exact exchange is cut off at 7 Å in both phases. No larger or smaller molecule was tried in the vapour. Its vibrations weren't calculated, so it has no vapour pressure, and the crystal's stability is untested.", "known_errors": ["In a check against measurements, rev-vdW-DF2 met our marks for enthalpies and temperatures, but missed our mark for changes between like compounds. They're mostly halides, carbonyls, cyclopentadienyls and β-diketonates, with no amide or alkoxide. Some vibrations, single points and gases' shapes were redone after its first scores.", "On 69 measured crystals the enthalpy's mean error was 13% in rev-vdW-DF2, 13% in r²SCAN-D4, 19% in r²SCAN+rVV10 and 11% in PBE0-D4, with biases of +8%, +3%, +17% and +3%. Part of that is the measurements', as two of one compound differ by 13% on average, in the 39 that have several. In rev-vdW-DF2 the change between 92 like pairs was off by 14 kJ/mol (81% of its mean size), with the right sign in 40 of the 53 changes of 10 kJ/mol or more.", "On 29, the kelvins at which a measured pressure is reached were off by 8%, 12%, 8% and 12%, in that order of methods, and the pressures by a mean 1.0, 1.6, 1.0 and 1.7 powers of ten. For the 16 metal-organics, hypothetical packings included, log10 of the calculated pressure over the measured one averaged +1.2, +1.9, +0.1 and +2.4, and 9 M(acac)3's entropies of sublimation were 12 to 20% too high, which r²SCAN+rVV10's high enthalpies offset.", "Hypothetical packings were off by 24% in 25 enthalpies and 15% in 6 temperatures, in rev-vdW-DF2. The worst temperature, ZrBr4's, was off by -44%.", "A second DFT program, our DFT code, repeated 44 early crystals' static energies on the same structures. It differed by a mean 1.5% in r²SCAN+rVV10, but was always lower in rev-vdW-DF2: by 4 to 7% for compounds with carbon, and by up to 18% for halides.", "In small crystals, 680 eV (six tested) or finer grids (five) moved the static energies by 0.6% at most. Another 3 Å on the least vacuum and the mesh's least repeat (eleven) moved them by up to 0.3%, or 2% in SbI3. A larger cell for the vibrations moved six crystals' entropies by up to 1.6%, and their lowest optical modes by up to 7%, but in 39 whose first cell had forces of over 0.04 eV/Å it moved the entropy by up to 6%, and in 17 of those a low mode by 10 to 58%. ", "For a random 30 early molecules of over 35 atoms, a longer search of the gas's shapes, from another seed, gained at most 0.6 kJ/mol (0.3% of the static energy). "], "spin": {"net_unpaired_electrons": "0", "about": "No other spin of the crystal's own molecule was calculated."}, "sublimation": [{"change": "Zr(C5H5)2(CH6B)2, crystal → Zr(C5H5)2(CH6B)2, gas", "static_energy_kJ_per_mol": {"rev-vdW-DF2": 125.1, "r²SCAN-D4": 103.4, "r²SCAN+rVV10": 121.8, "PBE0-D4": 102.3, "range": "22.8 kJ/mol, 20% of their mean size"}, "enthalpy_at_298_K_kJ_per_mol_guessed_as_2RT_less": {"rev-vdW-DF2": 120.2, "r²SCAN-D4": 98.4, "r²SCAN+rVV10": 116.8, "PBE0-D4": 97.3, "range": "22.9 kJ/mol, 21% of their mean size"}}], "parts_of_the_first_static_energy_kJ_per_mol": {"parting_the_rigid_molecules_in_rev-vdW-DF2": 130.7, "their_relaxing_in_the_gas_in_rev-vdW-DF2": -5.6, "the_D4_term_of_r²SCAN-D4": 60.1, "the_D4_term_of_PBE0-D4": 98.4}, "in_rev-vdW-DF2": {"mean_bonds_Å": {"measured": {"Zr–C": 2.51, "Zr–B": 2.606}, "relaxed_crystal": {"Zr–C": 2.522, "Zr–B": 2.591}, "gas": {"Zr–C": 2.529, "Zr–B": 2.58}}, "crystal": {"density_g_per_cm3": 1.434, "short_contacts_between_molecules_Å": {"B···H": 2.67, "H···H": 2.12, "C···H": 2.75}, "space_group": "Pna2_1", "hall_symbol": "P 2c -2n", "cell_Å_and_degrees": [15.099, 9.263, 9.245, 90.0, 90.0, 90.0], "fractional_sites": "Zr 0.6250 0.2197 0.8583; C 0.6862 0.5961 0.8855; C 0.5658 0.2384 0.2370; C 0.5719 0.3730 0.6475; C 0.4980 0.3562 0.7392; C 0.5964 0.2339 0.5949; C 0.4743 0.2065 0.7408; C 0.5339 0.1321 0.6491; C 0.7670 0.0850 0.8106; C 0.6978 0.9908 0.7696; C 0.7630 0.1035 0.9643; C 0.6483 0.9557 0.8957; C 0.6906 0.0225 0.0165; B 0.7294 0.4381 0.8968; B 0.5215 0.2530 0.0795; H 0.6991 0.6592 0.9849; H 0.6136 0.5968 0.8706; H 0.7147 0.6602 0.7960; H 0.5366 0.3172 0.3130; H 0.6381 0.2569 0.2388; H 0.5546 0.1313 0.2868; H 0.6057 0.4740 0.6243; H 0.4648 0.4418 0.7989; H 0.6507 0.2106 0.5210; H 0.4199 0.1588 0.8018; H 0.5333 0.0169 0.6265; H 0.8156 0.1330 0.7381; H 0.6842 0.9539 0.6601; H 0.8077 0.1702 0.0281; H 0.5907 0.8851 0.9002; H 0.6691 0.0159 0.1287; H 0.8093 0.4340 0.9182; H 0.4412 0.2667 0.0765; H 0.6949 0.3638 0.9962; H 0.7188 0.3640 0.7817; H 0.5532 0.3556 0.0067; H 0.5342 0.1409 0.0019"}, "gas": {"Zr(C5H5)2(CH6B)2": {"search": "The learned potential OrbMol-v2 relaxed 24 shaken starts, with any groups turned, and no other isomer tried. DFT relaxed the shape that it has in the crystal's start, and the potential's lowest. They ended within 0.3 kJ/mol. One ring was then turned halfway to its next atom and it was relaxed again, which gained under 0.3 kJ/mol, if anything.", "ligand_atoms_at_bonding_distance": "Zr has 2 B and 10 C and 4 H", "dipole_D": 4.93, "structure_Å": "Zr 0.003 -0.004 0.009; C -1.415 -2.474 2.253; C 2.783 0.421 2.297; C -1.119 -1.002 -1.981; C -0.811 -2.116 -1.149; C 0.109 -0.472 -2.473; C 0.591 -2.232 -1.073; C 1.164 -1.210 -1.895; C -1.628 1.907 0.351; C -1.143 2.025 -0.970; C -0.540 2.154 1.246; C 0.252 2.303 -0.902; C 0.608 2.422 0.472; B -1.489 -0.908 1.911; B 2.359 -0.399 0.985; H -1.211 -2.618 3.328; H -0.633 -3.031 1.710; H -2.376 -2.979 2.052; H 3.136 -0.273 3.079; H 1.974 1.017 2.753; H 3.623 1.108 2.094; H -2.119 -0.660 -2.240; H -1.532 -2.734 -0.620; H 0.215 0.367 -3.156; H 1.150 -2.958 -0.488; H 2.228 -1.041 -2.040; H -2.646 1.670 0.648; H -1.728 1.905 -1.879; H -0.596 2.126 2.330; H 0.921 2.459 -1.746; H 1.603 2.627 0.857; H -2.280 -0.241 2.550; H 3.196 -1.135 0.500; H -0.369 -0.334 2.045; H -1.811 -0.690 0.692; H 1.337 -1.120 1.178; H 2.024 0.370 0.018"}}}, "run_times": ["r²SCAN single point on a molecule, to choose its spin, in VASP (37 atoms): 65 s on 16 vCPUs (AMD EPYC).", "rev-vdW-DF2 relaxation of a crystal and its cell in VASP (148 atoms): 2,022 s on 16 vCPUs (AMD EPYC).", "single points on a crystal, up to r²SCAN+rVV10, in VASP (148 atoms): 455 s on 16 vCPUs (AMD EPYC).", "single points on a crystal, up to PBE0, in VASP (148 atoms): 953 s on 16 vCPUs (AMD EPYC).", "rev-vdW-DF2 single point on a molecule in its crystal's shape, in VASP (37 atoms): 82 s on 16 vCPUs (AMD EPYC).", "a search of a molecule's shapes, with the learned potential OrbMol-v2 (37 atoms): 159 s on 8 vCPUs (Intel Xeon).", "rev-vdW-DF2 relaxation of a molecule in VASP, 3 runs (37 atoms): 754 to 1,848 s each on 16 vCPUs (AMD EPYC).", "single points on a molecule, up to r²SCAN+rVV10, in VASP (37 atoms): 335 s on 16 vCPUs (AMD EPYC).", "single points on a molecule, up to PBE0, in VASP (37 atoms): 223 s on 16 vCPUs (AMD EPYC)."]}